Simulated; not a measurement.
{"formula": "SrAl2S4", "space_group": "Fddd", "property": "infrared spectrum", "method": {"name": "r²SCAN, from the harmonic vibrations at Γ and the Born charges", "program": "dft", "known_error": "In our tests of r²SCAN on 200 measured infrared and Raman lines of 41 crystals, half of the frequencies were within 1.6% and nine in ten within 7%, soft ones worst, but no intensity was compared with a measurement."}, "notes": ["By symmetry, the optical modes are 19Ag + 21B1g + 22B2g + 22B3g, seen in Raman spectra alone; 20B1u + 21B2u + 21B3u, seen in infrared spectra alone; and 19Au, seen in neither.", "Only a few kinds of bond are examined in naming a mode's motion, so it may also stretch others.", "The lines are at their harmonic, transverse frequencies. Stability away from Γ wasn't calculated. Intensities are areas, averaged over directions and for a mole of the formula as it's written. A relative one has the largest as 100, and is null where symmetry forbids the line. Brackets give the direction of the field that is absorbed. Only the main shares of the kinetic energy are given.", "The remaining notes are on the crystal's structure and ground state.", "The gap in r²SCAN is typically 20 to 30% too narrow, by our tests."], "structure": {"origin_choice": 2, "cell": {"a": 12.174, "b": 20.55, "c": 21.04}, "sites": [["Sr", "8a", 0.125, 0.125, 0.125], ["Sr", "8b", 0.125, 0.125, 0.625], ["Sr", "16g", 0.125, 0.125, 0.3736], ["Al", "32h", 0.084, 0.303, 0.2499], ["Al", "32h", 0.1219, 0.2627, 0.7504], ["S", "32h", 0.0007, 0, 0.9189], ["S", "32h", 0.0009, 0.2503, 0.6693], ["S", "32h", 0.0097, 0.3459, 0.4992], ["S", "32h", 0.014, 0.0747, 0.7507]], "relaxed_in": "r²SCAN", "starting_structure": "a calculated one from the Materials Project"}, "values": {"infrared_active_lines": 62, "strongest_line_cm-1": 457, "its_intensity_km_per_mol": 754, "total_intensity_km_per_mol": 2931, "highest_polar_longitudinal_frequency_cm-1": 526, "lines": [{"frequency_cm-1": 69, "symmetry": "B3g", "relative_intensity": null, "raman_active": true, "kinetic_energy": "Sr 83%, S 16%"}, {"frequency_cm-1": 71, "symmetry": "B3u (∥ a)", "relative_intensity": 0, "raman_active": false, "kinetic_energy": "S 62%, Al 31%"}, {"frequency_cm-1": 73, "symmetry": "B1g", "relative_intensity": null, "raman_active": true, "kinetic_energy": "Sr 62%, S 35%"}, {"frequency_cm-1": 76, "symmetry": "B3u (∥ a)", "relative_intensity": 0, "raman_active": false, "kinetic_energy": "Sr 77%, S 18%"}, {"frequency_cm-1": 76, "symmetry": "B3g", "relative_intensity": null, "raman_active": true, "kinetic_energy": "Sr 71%, S 22%"}, {"frequency_cm-1": 77, "symmetry": "B2u (∥ b)", "relative_intensity": 0, "raman_active": false, "kinetic_energy": "Sr 77%, S 17%"}, {"frequency_cm-1": 77, "symmetry": "B2g", "relative_intensity": null, "raman_active": true, "kinetic_energy": "Sr 67%, S 26%"}, {"frequency_cm-1": 81, "symmetry": "B1u (∥ c)", "relative_intensity": 0, "raman_active": false, "kinetic_energy": "Sr 64%, S 26%"}, {"frequency_cm-1": 81, "symmetry": "Au", "relative_intensity": null, "raman_active": false, "kinetic_energy": "Sr 68%, S 23%"}, {"frequency_cm-1": 81, "symmetry": "B2g", "relative_intensity": null, "raman_active": true, "kinetic_energy": "Sr 76%, S 21%"}, {"frequency_cm-1": 83, "symmetry": "B3u (∥ a)", "relative_intensity": 0, "raman_active": false, "kinetic_energy": "Sr 87%"}, {"frequency_cm-1": 84, "symmetry": "B3g", "relative_intensity": null, "raman_active": true, "kinetic_energy": "Sr 74%, S 21%"}, {"frequency_cm-1": 84, "symmetry": "B2g", "relative_intensity": null, "raman_active": true, "kinetic_energy": "Sr 63%, S 31%"}, {"frequency_cm-1": 84, "symmetry": "Ag", "relative_intensity": null, "raman_active": true, "kinetic_energy": "Sr 61%, S 34%"}, {"frequency_cm-1": 85, "symmetry": "B1g", "relative_intensity": null, "raman_active": true, "kinetic_energy": "Sr 67%, S 29%"}, {"frequency_cm-1": 86, "symmetry": "B2u (∥ b)", "relative_intensity": 0, "raman_active": false, "kinetic_energy": "Sr 57%, S 26%, Al 17%"}, {"frequency_cm-1": 86, "symmetry": "B3g", "relative_intensity": null, "raman_active": true, "kinetic_energy": "Sr 72%, S 21%"}, {"frequency_cm-1": 87, "symmetry": "B2u (∥ b)", "relative_intensity": 0, "raman_active": false, "kinetic_energy": "S 56%, Al 29%"}, {"frequency_cm-1": 88, "symmetry": "B3u (∥ a)", "relative_intensity": 0, "raman_active": false, "kinetic_energy": "Sr 57%, S 26%, Al 17%"}, {"frequency_cm-1": 90, "symmetry": "B2u (∥ b)", "relative_intensity": 0, "raman_active": false, "kinetic_energy": "Sr 62%, S 22%, Al 16%"}, {"frequency_cm-1": 93, "symmetry": "B1u (∥ c)", "relative_intensity": 0, "raman_active": false, "kinetic_energy": "Sr 60%, S 25%"}, {"frequency_cm-1": 102, "symmetry": "B3u (∥ a)", "relative_intensity": 0, "raman_active": false, "kinetic_energy": "S 63%, Al 24%"}, {"frequency_cm-1": 104, "symmetry": "B3u (∥ a)", "relative_intensity": 5, "raman_active": false, "kinetic_energy": "Sr 52%, S 32%, Al 15%"}, {"frequency_cm-1": 105, "symmetry": "B1u (∥ c)", "relative_intensity": 0, "raman_active": false, "kinetic_energy": "S 59%, Al 33%"}, {"frequency_cm-1": 107, "symmetry": "B2u (∥ b)", "relative_intensity": 4, "raman_active": false, "kinetic_energy": "S 49%, Sr 32%, Al 19%"}, {"frequency_cm-1": 107, "symmetry": "Au", "relative_intensity": null, "raman_active": false, "kinetic_energy": "S 62%, Al 36%"}, {"frequency_cm-1": 108, "symmetry": "Ag", "relative_intensity": null, "raman_active": true, "kinetic_energy": "S 77%"}, {"frequency_cm-1": 109, "symmetry": "Au", "relative_intensity": null, "raman_active": false, "kinetic_energy": "S 61%, Al 38%"}, {"frequency_cm-1": 111, "symmetry": "B1u (∥ c)", "relative_intensity": 0, "raman_active": false, "kinetic_energy": "S 50%, Al 29%, Sr 21%"}, {"frequency_cm-1": 118, "symmetry": "B2g", "relative_intensity": null, "raman_active": true, "kinetic_energy": "Sr 64%, S 26%"}, {"frequency_cm-1": 118, "symmetry": "B3g", "relative_intensity": null, "raman_active": true, "kinetic_energy": "Sr 58%, S 33%"}, {"frequency_cm-1": 119, "symmetry": "B2g", "relative_intensity": null, "raman_active": true, "kinetic_energy": "Sr 81%"}, {"frequency_cm-1": 120, "symmetry": "B1g", "relative_intensity": null, "raman_active": true, "kinetic_energy": "S 46%, Sr 34%, Al 20%"}, {"frequency_cm-1": 121, "symmetry": "B3u (∥ a)", "relative_intensity": 1, "raman_active": false, "kinetic_energy": "S 48%, Sr 36%, Al 16%"}, {"frequency_cm-1": 123, "symmetry": "B1g", "relative_intensity": null, "raman_active": true, "kinetic_energy": "S 42%, Sr 37%, Al 21%"}, {"frequency_cm-1": 124, "symmetry": "B1u (∥ c)", "relative_intensity": 12, "raman_active": false, "kinetic_energy": "Sr 63%, S 23%"}, {"frequency_cm-1": 125, "symmetry": "Au", "relative_intensity": null, "raman_active": false, "kinetic_energy": "S 58%, Al 41%"}, {"frequency_cm-1": 125, "symmetry": "B2u (∥ b)", "relative_intensity": 2, "raman_active": false, "kinetic_energy": "Sr 48%, S 40%"}, {"frequency_cm-1": 127, "symmetry": "Ag", "relative_intensity": null, "raman_active": true, "kinetic_energy": "S 60%, Al 32%"}, {"frequency_cm-1": 132, "symmetry": "Ag", "relative_intensity": null, "raman_active": true, "kinetic_energy": "S 63%, Al 28%"}, {"frequency_cm-1": 135, "symmetry": "B1g", "relative_intensity": null, "raman_active": true, "kinetic_energy": "S 58%, Sr 27%"}, {"frequency_cm-1": 137, "symmetry": "B3u (∥ a)", "relative_intensity": 0, "raman_active": false, "kinetic_energy": "S 66%, Al 18%, Sr 17%"}, {"frequency_cm-1": 140, "symmetry": "B1g", "relative_intensity": null, "raman_active": true, "kinetic_energy": "Sr 54%, S 27%, Al 19%"}, {"frequency_cm-1": 140, "symmetry": "B2u (∥ b)", "relative_intensity": 3, "raman_active": false, "kinetic_energy": "S 55%, Sr 27%, Al 18%"}, {"frequency_cm-1": 140, "symmetry": "B1u (∥ c)", "relative_intensity": 0, "raman_active": false, "kinetic_energy": "S 56%, Al 34%"}, {"frequency_cm-1": 141, "symmetry": "Au", "relative_intensity": null, "raman_active": false, "kinetic_energy": "S 56%, Al 33%"}, {"frequency_cm-1": 141, "symmetry": "B2g", "relative_intensity": null, "raman_active": true, "kinetic_energy": "S 90%"}, {"frequency_cm-1": 143, "symmetry": "B3g", "relative_intensity": null, "raman_active": true, "kinetic_energy": "S 85%"}, {"frequency_cm-1": 144, "symmetry": "B2u (∥ b)", "relative_intensity": 1, "raman_active": false, "kinetic_energy": "S 52%, Sr 29%, Al 19%"}, {"frequency_cm-1": 149, "symmetry": "B3g", "relative_intensity": null, "raman_active": true, "kinetic_energy": "S 75%, Al 21%"}, {"frequency_cm-1": 150, "symmetry": "B1u (∥ c)", "relative_intensity": 0, "raman_active": false, "kinetic_energy": "S 72%, Al 18%"}, {"frequency_cm-1": 151, "symmetry": "Au", "relative_intensity": null, "raman_active": false, "kinetic_energy": "S 72%, Al 26%"}, {"frequency_cm-1": 159, "symmetry": "B2g", "relative_intensity": null, "raman_active": true, "kinetic_energy": "S 61%, Al 34%"}, {"frequency_cm-1": 160, "symmetry": "Au", "relative_intensity": null, "raman_active": false, "kinetic_energy": "S 76%, Al 22%"}, {"frequency_cm-1": 162, "symmetry": "B3g", "relative_intensity": null, "raman_active": true, "kinetic_energy": "S 55%, Al 38%"}, {"frequency_cm-1": 164, "symmetry": "B1u (∥ c)", "relative_intensity": 0, "raman_active": false, "kinetic_energy": "S 70%, Al 20%"}, {"frequency_cm-1": 165, "symmetry": "B3g", "relative_intensity": null, "raman_active": true, "kinetic_energy": "S 58%, Al 33%"}, {"frequency_cm-1": 166, "symmetry": "B1g", "relative_intensity": null, "raman_active": true, "kinetic_energy": "S 87%"}, {"frequency_cm-1": 167, "symmetry": "B1u (∥ c)", "relative_intensity": 0, "raman_active": false, "kinetic_energy": "S 84%"}, {"frequency_cm-1": 168, "symmetry": "Ag", "relative_intensity": null, "raman_active": true, "kinetic_energy": "S 88%"}, {"frequency_cm-1": 168, "symmetry": "B1g", "relative_intensity": null, "raman_active": true, "kinetic_energy": "S 90%"}, {"frequency_cm-1": 168, "symmetry": "Au", "relative_intensity": null, "raman_active": false, "kinetic_energy": "S 84%"}, {"frequency_cm-1": 169, "symmetry": "B2g", "relative_intensity": null, "raman_active": true, "kinetic_energy": "S 66%, Al 27%"}, {"frequency_cm-1": 171, "symmetry": "B3u (∥ a)", "relative_intensity": 0, "raman_active": false, "kinetic_energy": "S 81%"}, {"frequency_cm-1": 171, "symmetry": "B2g", "relative_intensity": null, "raman_active": true, "kinetic_energy": "S 60%, Al 26%"}, {"frequency_cm-1": 172, "symmetry": "B2u (∥ b)", "relative_intensity": 0, "raman_active": false, "kinetic_energy": "S 85%"}, {"frequency_cm-1": 173, "symmetry": "B2u (∥ b)", "relative_intensity": 0, "raman_active": false, "kinetic_energy": "S 83%"}, {"frequency_cm-1": 175, "symmetry": "B3g", "relative_intensity": null, "raman_active": true, "kinetic_energy": "S 92%"}, {"frequency_cm-1": 180, "symmetry": "B3u (∥ a)", "relative_intensity": 0, "raman_active": false, "kinetic_energy": "S 77%"}, {"frequency_cm-1": 182, "symmetry": "B2u (∥ b)", "relative_intensity": 0, "raman_active": false, "kinetic_energy": "S 81%"}, {"frequency_cm-1": 185, "symmetry": "Ag", "relative_intensity": null, "raman_active": true, "kinetic_energy": "S 84%, Al 15%"}, {"frequency_cm-1": 186, "symmetry": "B2g", "relative_intensity": null, "raman_active": true, "kinetic_energy": "S 86%"}, {"frequency_cm-1": 188, "symmetry": "B3u (∥ a)", "relative_intensity": 0, "raman_active": false, "kinetic_energy": "S 87%"}, {"frequency_cm-1": 192, "symmetry": "Au", "relative_intensity": null, "raman_active": false, "kinetic_energy": "S 98%"}, {"frequency_cm-1": 194, "symmetry": "B1g", "relative_intensity": null, "raman_active": true, "kinetic_energy": "S 69%, Al 26%"}, {"frequency_cm-1": 194, "symmetry": "Ag", "relative_intensity": null, "raman_active": true, "kinetic_energy": "S 69%, Al 27%"}, {"frequency_cm-1": 196, "symmetry": "B1u (∥ c)", "relative_intensity": 12, "raman_active": false, "kinetic_energy": "S 89%"}, {"frequency_cm-1": 202, "symmetry": "B3g", "relative_intensity": null, "raman_active": true, "kinetic_energy": "S 82%"}, {"frequency_cm-1": 203, "symmetry": "B2g", "relative_intensity": null, "raman_active": true, "kinetic_energy": "S 78%, Al 19%"}, {"frequency_cm-1": 208, "symmetry": "B1g", "relative_intensity": null, "raman_active": true, "kinetic_energy": "S 77%, Al 19%"}, {"frequency_cm-1": 210, "symmetry": "B3g", "relative_intensity": null, "raman_active": true, "kinetic_energy": "S 76%, Al 24%"}, {"frequency_cm-1": 213, "symmetry": "B2g", "relative_intensity": null, "raman_active": true, "kinetic_energy": "S 75%, Al 23%"}, {"frequency_cm-1": 213, "symmetry": "B1g", "relative_intensity": null, "raman_active": true, "kinetic_energy": "S 82%, Al 16%"}, {"frequency_cm-1": 215, "symmetry": "Ag", "relative_intensity": null, "raman_active": true, "kinetic_energy": "S 76%, Al 21%"}, {"frequency_cm-1": 219, "symmetry": "B1u (∥ c)", "relative_intensity": 0, "raman_active": false, "kinetic_energy": "S 90%"}, {"frequency_cm-1": 222, "symmetry": "Ag", "relative_intensity": null, "raman_active": true, "kinetic_energy": "S 84%, Al 16%"}, {"frequency_cm-1": 222, "symmetry": "Au", "relative_intensity": null, "raman_active": false, "kinetic_energy": "S 92%"}, {"frequency_cm-1": 224, "symmetry": "B1u (∥ c)", "relative_intensity": 0, "raman_active": false, "kinetic_energy": "S 90%"}, {"frequency_cm-1": 224, "symmetry": "B2g", "relative_intensity": null, "raman_active": true, "kinetic_energy": "S 69%, Al 31%"}, {"frequency_cm-1": 225, "symmetry": "Au", "relative_intensity": null, "raman_active": false, "kinetic_energy": "S 93%"}, {"frequency_cm-1": 226, "symmetry": "B3g", "relative_intensity": null, "raman_active": true, "kinetic_energy": "S 71%, Al 27%"}, {"frequency_cm-1": 227, "symmetry": "B2g", "relative_intensity": null, "raman_active": true, "kinetic_energy": "S 70%, Al 28%"}, {"frequency_cm-1": 227, "symmetry": "B3g", "relative_intensity": null, "raman_active": true, "kinetic_energy": "S 71%, Al 27%"}, {"frequency_cm-1": 228, "symmetry": "B3u (∥ a)", "relative_intensity": 0, "raman_active": false, "kinetic_energy": "S 84%, Al 15%"}, {"frequency_cm-1": 231, "symmetry": "B2u (∥ b)", "relative_intensity": 0, "raman_active": false, "kinetic_energy": "S 83%, Al 16%"}, {"frequency_cm-1": 240, "symmetry": "B3u (∥ a)", "relative_intensity": 6, "raman_active": false, "kinetic_energy": "S 78%, Al 21%"}, {"frequency_cm-1": 243, "symmetry": "Ag", "relative_intensity": null, "raman_active": true, "kinetic_energy": "S 63%, Al 37%"}, {"frequency_cm-1": 243, "symmetry": "B2u (∥ b)", "relative_intensity": 20, "raman_active": false, "kinetic_energy": "S 78%, Al 19%"}, {"frequency_cm-1": 245, "symmetry": "B1g", "relative_intensity": null, "raman_active": true, "kinetic_energy": "S 67%, Al 33%"}, {"frequency_cm-1": 246, "symmetry": "B1g", "relative_intensity": null, "raman_active": true, "kinetic_energy": "S 57%, Al 42%"}, {"frequency_cm-1": 248, "symmetry": "Ag", "relative_intensity": null, "raman_active": true, "kinetic_energy": "S 60%, Al 40%"}, {"frequency_cm-1": 285, "symmetry": "B3u (∥ a)", "relative_intensity": 2, "raman_active": false, "kinetic_energy": "S 92%"}, {"frequency_cm-1": 286, "symmetry": "B2u (∥ b)", "relative_intensity": 4, "raman_active": false, "kinetic_energy": "S 92%"}, {"frequency_cm-1": 322, "symmetry": "B1u (∥ c)", "relative_intensity": 0, "raman_active": false, "kinetic_energy": "S 87%"}, {"frequency_cm-1": 322, "symmetry": "B1u (∥ c)", "relative_intensity": 0, "raman_active": false, "kinetic_energy": "S 86%"}, {"frequency_cm-1": 322, "symmetry": "Au", "relative_intensity": null, "raman_active": false, "kinetic_energy": "S 87%"}, {"frequency_cm-1": 328, "symmetry": "B1g", "relative_intensity": null, "raman_active": true, "kinetic_energy": "S 85%"}, {"frequency_cm-1": 330, "symmetry": "Au", "relative_intensity": null, "raman_active": false, "kinetic_energy": "S 89%"}, {"frequency_cm-1": 330, "symmetry": "Ag", "relative_intensity": null, "raman_active": true, "kinetic_energy": "S 84%, Al 16%"}, {"frequency_cm-1": 339, "symmetry": "B3u (∥ a)", "relative_intensity": 9, "raman_active": false, "kinetic_energy": "S 83%, Al 17%", "motion": "stretches Al–S"}, {"frequency_cm-1": 346, "symmetry": "B2u (∥ b)", "relative_intensity": 4, "raman_active": false, "kinetic_energy": "S 86%", "motion": "stretches Al–S"}, {"frequency_cm-1": 352, "symmetry": "B3g", "relative_intensity": null, "raman_active": true, "kinetic_energy": "S 90%"}, {"frequency_cm-1": 352, "symmetry": "B2g", "relative_intensity": null, "raman_active": true, "kinetic_energy": "S 85%", "motion": "stretches Al–S"}, {"frequency_cm-1": 353, "symmetry": "B3g", "relative_intensity": null, "raman_active": true, "kinetic_energy": "S 86%", "motion": "stretches Al–S"}, {"frequency_cm-1": 355, "symmetry": "B2g", "relative_intensity": null, "raman_active": true, "kinetic_energy": "S 90%"}, {"frequency_cm-1": 360, "symmetry": "B3g", "relative_intensity": null, "raman_active": true, "kinetic_energy": "Al 57%, S 42%", "motion": "stretches Al–S"}, {"frequency_cm-1": 360, "symmetry": "B1g", "relative_intensity": null, "raman_active": true, "kinetic_energy": "Al 57%, S 43%", "motion": "stretches Al–S"}, {"frequency_cm-1": 362, "symmetry": "Ag", "relative_intensity": null, "raman_active": true, "kinetic_energy": "Al 53%, S 47%", "motion": "stretches Al–S"}, {"frequency_cm-1": 363, "symmetry": "B1g", "relative_intensity": null, "raman_active": true, "kinetic_energy": "Al 53%, S 47%", "motion": "stretches Al–S"}, {"frequency_cm-1": 364, "symmetry": "B2g", "relative_intensity": null, "raman_active": true, "kinetic_energy": "Al 50%, S 50%", "motion": "stretches Al–S"}, {"frequency_cm-1": 364, "symmetry": "B3g", "relative_intensity": null, "raman_active": true, "kinetic_energy": "S 51%, Al 49%", "motion": "stretches Al–S"}, {"frequency_cm-1": 367, "symmetry": "B2g", "relative_intensity": null, "raman_active": true, "kinetic_energy": "Al 50%, S 50%", "motion": "stretches Al–S"}, {"frequency_cm-1": 367, "symmetry": "Ag", "relative_intensity": null, "raman_active": true, "kinetic_energy": "Al 50%, S 50%", "motion": "stretches Al–S"}, {"frequency_cm-1": 377, "symmetry": "B1g", "relative_intensity": null, "raman_active": true, "kinetic_energy": "S 97%", "motion": "stretches Al–S"}, {"frequency_cm-1": 377, "symmetry": "Ag", "relative_intensity": null, "raman_active": true, "kinetic_energy": "S 96%", "motion": "stretches Al–S"}, {"frequency_cm-1": 413, "symmetry": "B2u (∥ b)", "relative_intensity": 0, "raman_active": false, "kinetic_energy": "Al 54%, S 46%", "motion": "stretches Al–S"}, {"frequency_cm-1": 413, "symmetry": "B3u (∥ a)", "relative_intensity": 0, "raman_active": false, "kinetic_energy": "Al 54%, S 46%", "motion": "stretches Al–S"}, {"frequency_cm-1": 418, "symmetry": "B3u (∥ a)", "relative_intensity": 27, "raman_active": false, "kinetic_energy": "Al 54%, S 46%", "motion": "stretches Al–S"}, {"frequency_cm-1": 418, "symmetry": "B2u (∥ b)", "relative_intensity": 65, "raman_active": false, "kinetic_energy": "Al 54%, S 46%", "motion": "stretches Al–S"}, {"frequency_cm-1": 419, "symmetry": "B1g", "relative_intensity": null, "raman_active": true, "kinetic_energy": "Al 59%, S 41%", "motion": "stretches Al–S"}, {"frequency_cm-1": 420, "symmetry": "Ag", "relative_intensity": null, "raman_active": true, "kinetic_energy": "Al 60%, S 40%", "motion": "stretches Al–S"}, {"frequency_cm-1": 425, "symmetry": "Ag", "relative_intensity": null, "raman_active": true, "kinetic_energy": "S 54%, Al 46%", "motion": "stretches Al–S"}, {"frequency_cm-1": 427, "symmetry": "B1g", "relative_intensity": null, "raman_active": true, "kinetic_energy": "S 55%, Al 45%", "motion": "stretches Al–S"}, {"frequency_cm-1": 431, "symmetry": "B1u (∥ c)", "relative_intensity": 0, "raman_active": false, "kinetic_energy": "Al 56%, S 44%", "motion": "stretches Al–S"}, {"frequency_cm-1": 432, "symmetry": "Au", "relative_intensity": null, "raman_active": false, "kinetic_energy": "Al 55%, S 45%", "motion": "stretches Al–S"}, {"frequency_cm-1": 433, "symmetry": "B1u (∥ c)", "relative_intensity": 0, "raman_active": false, "kinetic_energy": "Al 55%, S 44%", "motion": "stretches Al–S"}, {"frequency_cm-1": 435, "symmetry": "Au", "relative_intensity": null, "raman_active": false, "kinetic_energy": "Al 53%, S 47%", "motion": "stretches Al–S"}, {"frequency_cm-1": 436, "symmetry": "B3g", "relative_intensity": null, "raman_active": true, "kinetic_energy": "Al 54%, S 46%", "motion": "stretches Al–S"}, {"frequency_cm-1": 443, "symmetry": "B1u (∥ c)", "relative_intensity": 59, "raman_active": false, "kinetic_energy": "Al 59%, S 41%", "motion": "stretches Al–S"}, {"frequency_cm-1": 443, "symmetry": "B2g", "relative_intensity": null, "raman_active": true, "kinetic_energy": "Al 55%, S 45%", "motion": "stretches Al–S"}, {"frequency_cm-1": 443, "symmetry": "B2g", "relative_intensity": null, "raman_active": true, "kinetic_energy": "Al 58%, S 42%", "motion": "stretches Al–S"}, {"frequency_cm-1": 444, "symmetry": "B3u (∥ a)", "relative_intensity": 0, "raman_active": false, "kinetic_energy": "Al 60%, S 39%", "motion": "stretches Al–S"}, {"frequency_cm-1": 444, "symmetry": "B3g", "relative_intensity": null, "raman_active": true, "kinetic_energy": "Al 54%, S 46%", "motion": "stretches Al–S"}, {"frequency_cm-1": 457, "symmetry": "B3u (∥ a)", "relative_intensity": 100, "raman_active": false, "kinetic_energy": "Al 61%, S 39%", "motion": "stretches Al–S"}, {"frequency_cm-1": 457, "symmetry": "B2u (∥ b)", "relative_intensity": 15, "raman_active": false, "kinetic_energy": "Al 62%, S 38%", "motion": "stretches Al–S"}, {"frequency_cm-1": 461, "symmetry": "B2u (∥ b)", "relative_intensity": 23, "raman_active": false, "kinetic_energy": "Al 59%, S 41%", "motion": "stretches Al–S"}, {"frequency_cm-1": 462, "symmetry": "B3u (∥ a)", "relative_intensity": 3, "raman_active": false, "kinetic_energy": "Al 60%, S 40%", "motion": "stretches Al–S"}, {"frequency_cm-1": 462, "symmetry": "Au", "relative_intensity": null, "raman_active": false, "kinetic_energy": "Al 60%, S 40%", "motion": "stretches Al–S"}, {"frequency_cm-1": 465, "symmetry": "B1u (∥ c)", "relative_intensity": 2, "raman_active": false, "kinetic_energy": "Al 60%, S 40%", "motion": "stretches Al–S"}, {"frequency_cm-1": 473, "symmetry": "B3u (∥ a)", "relative_intensity": 0, "raman_active": false, "kinetic_energy": "Al 63%, S 37%", "motion": "stretches Al–S"}, {"frequency_cm-1": 473, "symmetry": "B2u (∥ b)", "relative_intensity": 0, "raman_active": false, "kinetic_energy": "Al 63%, S 37%", "motion": "stretches Al–S"}, {"frequency_cm-1": 479, "symmetry": "B1u (∥ c)", "relative_intensity": 0, "raman_active": false, "kinetic_energy": "Al 62%, S 38%", "motion": "stretches Al–S"}, {"frequency_cm-1": 482, "symmetry": "B2u (∥ b)", "relative_intensity": 0, "raman_active": false, "kinetic_energy": "Al 61%, S 39%", "motion": "stretches Al–S"}, {"frequency_cm-1": 483, "symmetry": "Au", "relative_intensity": null, "raman_active": false, "kinetic_energy": "Al 62%, S 38%", "motion": "stretches Al–S"}, {"frequency_cm-1": 483, "symmetry": "B1u (∥ c)", "relative_intensity": 0, "raman_active": false, "kinetic_energy": "Al 63%, S 37%", "motion": "stretches Al–S"}, {"frequency_cm-1": 485, "symmetry": "Au", "relative_intensity": null, "raman_active": false, "kinetic_energy": "Al 60%, S 40%", "motion": "stretches Al–S"}, {"frequency_cm-1": 488, "symmetry": "Au", "relative_intensity": null, "raman_active": false, "kinetic_energy": "Al 61%, S 39%", "motion": "stretches Al–S"}, {"frequency_cm-1": 494, "symmetry": "Ag", "relative_intensity": null, "raman_active": true, "kinetic_energy": "Al 64%, S 36%", "motion": "stretches Al–S"}, {"frequency_cm-1": 498, "symmetry": "B1g", "relative_intensity": null, "raman_active": true, "kinetic_energy": "Al 68%, S 32%", "motion": "stretches Al–S"}, {"frequency_cm-1": 503, "symmetry": "B3g", "relative_intensity": null, "raman_active": true, "kinetic_energy": "Al 70%, S 30%", "motion": "stretches Al–S"}, {"frequency_cm-1": 504, "symmetry": "B2g", "relative_intensity": null, "raman_active": true, "kinetic_energy": "Al 67%, S 33%", "motion": "stretches Al–S"}, {"frequency_cm-1": 505, "symmetry": "B3g", "relative_intensity": null, "raman_active": true, "kinetic_energy": "Al 70%, S 30%", "motion": "stretches Al–S"}, {"frequency_cm-1": 509, "symmetry": "B2g", "relative_intensity": null, "raman_active": true, "kinetic_energy": "Al 65%, S 35%", "motion": "stretches Al–S"}, {"frequency_cm-1": 527, "symmetry": "Ag", "relative_intensity": null, "raman_active": true, "kinetic_energy": "Al 65%, S 35%", "motion": "stretches Al–S"}, {"frequency_cm-1": 527, "symmetry": "B1g", "relative_intensity": null, "raman_active": true, "kinetic_energy": "Al 65%, S 35%", "motion": "stretches Al–S"}]}, "ground_state": {"method": "r²SCAN", "program": "dft", "energy_above_hull_meV_per_atom": 0, "magnetic_order": "none"}, "notes_on_the_results": {"notes": ["The Born charges, as means over directions and each element's atoms, are 2.51 for Sr, 2.47 for Al and −1.87 for S. A line's dipole needn't follow from the mean Born charges, since their principal values run from 1.96 to 2.81 for Sr, from 1.73 to 3.06 for Al and from −2.63 to −1.34 for S."]}, "run_times": {"this_property": ["r²SCAN DFPT Γ-point phonons, permittivity and Born charges with their ground state (56 atoms, 2×2×2 k-mesh, further k-points of its own for the field's response): 3.5 min on 16 vCPUs (AMD EPYC)."]}}